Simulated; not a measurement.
{"series": "Core levels of the products of the adsorption of XeF2 on the metals, nitrides and oxides that meet in selective deposition", "what_changes": "the surface", "about": "These values are gathered from the members' own records, and the series may have further members that aren't given here. A pair of members is compared in the methods that have both. The methods disagree on it if two put it in opposite orders, each by more than any stated margin, and it's otherwise too close to tell if one is within that margin. Signs are counted likewise. A percentage is null where the mean size is within the margin. Agreement between methods doesn't show that they're right.", "quantities": [{"quantity": "F 1s binding energy from the Fermi level, in eV", "methods_and_checks": ["Plane-wave PAW DFT in VASP 6.6.1, as the difference of total energies with and without a core hole, corrected on a surface for the hole's periodic images. Each functional takes the same structure, which r²SCAN+rVV10 in our DFT code relaxed, mostly from a learned potential's proposal. Each element's binding energies are tied to one measured line, so the functionals' agreement on their size shows little, and it's their changes between members that test them. The runs have a frozen core, and on our test molecules r²SCAN's 2p shifts of Al, Si, P and S were on average 6 to 7% larger than all-electron PySCF's, by up to 0.6 eV, and some metals' were off by as large a share or more. A small shift whose initial- and final-state parts nearly cancel can be off by a larger one. A member with unlike atoms of an element gives the sort that its note names. Unless the quantity names an element, that atom can be of another element from one member to the next, as the one that binds comes first. Outside metals each face has its own zero, its vacuum level, so a change of binding energy between faces includes that of their potentials, and spectra wouldn't show it as it stands. Members can differ in their site and coverage, and their own records have the known errors."], "members": [{"member": "bare Cu(111)", "note": "1s of F, bonded to 3 Cu of the surface; its sort is unchecked against measurements", "r²SCAN": 683.06, "RPBE": 683.08, "PBEsol": 683.15}, {"member": "bare Co(0001)", "note": "1s of F, bonded to 3 Co of the surface; its sort is unchecked against measurements", "r²SCAN": 683.78, "RPBE": 683.76, "PBEsol": 683.86}, {"member": "bare Ru(0001)", "note": "1s of F, bonded to 3 Ru of the surface; its sort is unchecked against measurements", "r²SCAN": 683.15, "RPBE": 683.17, "PBEsol": 683.29}, {"member": "Ru(0001), with a quarter layer of O in hcp hollows (2×2)", "note": "1s of F, bonded to Ru of the surface; its sort is unchecked against measurements", "r²SCAN": 682.0, "RPBE": 682.11, "PBEsol": 682.19}, {"member": "bare Mo(110)", "note": "1s of F, bonded to 3 Mo of the surface; its sort is unchecked against measurements", "r²SCAN": 684.69, "RPBE": 684.63, "PBEsol": 684.76}, {"member": "Mo(110), with half a layer of O in threefold hollows (2×1)", "note": "1s of F, bonded to 3 Mo of the surface; its sort is unchecked against measurements", "r²SCAN": 684.36, "RPBE": 684.32, "PBEsol": 684.46}, {"member": "bare W(110)", "note": "1s of F, bonded to 2 W of the surface; its sort is unchecked against measurements", "r²SCAN": 684.38, "RPBE": 684.39, "PBEsol": 684.5}, {"member": "bare TiN(100)", "note": "1s of F, bonded to Ti of the surface; its sort is unchecked against measurements", "r²SCAN": 684.02, "RPBE": 683.92, "PBEsol": 683.95}, {"member": "TiN(111), with a full layer of O in the places of the next N, and H on one O in three", "note": "1s of F, bonded to Ti of the surface; its sort is unchecked against measurements", "r²SCAN": 684.75, "RPBE": 684.64, "PBEsol": 684.7}], "agreement": {"margin": 0.1, "all methods": {"on_each_member's_sign": {"agree": 9, "disagree": 0}, "on_each_pair's_order": {"agree": 32, "disagree": 0, "too_close_to_tell": 4}}, "RPBE against r²SCAN": {"on_each_member's_sign": {"agree": 9, "disagree": 0}, "on_each_pair's_order": {"agree": 33, "disagree": 0, "too_close_to_tell": 3}, "mean_difference": -0.0189, "mean_absolute_difference_as_percent_of_the_mean_size": 0.0, "mean_absolute_difference_in_changes_between_members_as_percent_of_their_mean_size": 7.7}, "PBEsol against r²SCAN": {"on_each_member's_sign": {"agree": 9, "disagree": 0}, "on_each_pair's_order": {"agree": 32, "disagree": 0, "too_close_to_tell": 4}, "mean_difference": 0.0744, "mean_absolute_difference_as_percent_of_the_mean_size": 0.0, "mean_absolute_difference_in_changes_between_members_as_percent_of_their_mean_size": 9.1}}}, {"quantity": "shift from free XeF2's F bonded to Xe, in eV", "methods_and_checks": ["Plane-wave PAW DFT in VASP 6.6.1, as the difference of total energies with and without a core hole, corrected on a surface for the hole's periodic images. Each functional takes the same structure, which r²SCAN+rVV10 in our DFT code relaxed, mostly from a learned potential's proposal. Each element's binding energies are tied to one measured line, so the functionals' agreement on their size shows little, and it's their changes between members that test them. The runs have a frozen core, and on our test molecules r²SCAN's 2p shifts of Al, Si, P and S were on average 6 to 7% larger than all-electron PySCF's, by up to 0.6 eV, and some metals' were off by as large a share or more. A small shift whose initial- and final-state parts nearly cancel can be off by a larger one. A member with unlike atoms of an element gives the sort that its note names. Unless the quantity names an element, that atom can be of another element from one member to the next, as the one that binds comes first. Outside metals each face has its own zero, its vacuum level, so a change of binding energy between faces includes that of their potentials, and spectra wouldn't show it as it stands. Members can differ in their site and coverage, and their own records have the known errors."], "members": [{"member": "bare Cu(111)", "note": "1s of F, bonded to 3 Cu of the surface; counted from free XeF2's F bonded to Xe; its sort is unchecked against measurements", "r²SCAN": -3.43, "RPBE": -3.59, "PBEsol": -3.39}, {"member": "bare Co(0001)", "note": "1s of F, bonded to 3 Co of the surface; counted from free XeF2's F bonded to Xe; its sort is unchecked against measurements", "r²SCAN": -2.55, "RPBE": -2.73, "PBEsol": -2.5}, {"member": "bare Ru(0001)", "note": "1s of F, bonded to 3 Ru of the surface; counted from free XeF2's F bonded to Xe; its sort is unchecked against measurements", "r²SCAN": -3.14, "RPBE": -3.24, "PBEsol": -3.0}, {"member": "Ru(0001), with a quarter layer of O in hcp hollows (2×2)", "note": "1s of F, bonded to Ru of the surface; counted from free XeF2's F bonded to Xe; its sort is unchecked against measurements", "r²SCAN": -4.13, "RPBE": -4.14, "PBEsol": -3.97}, {"member": "bare Mo(110)", "note": "1s of F, bonded to 3 Mo of the surface; counted from free XeF2's F bonded to Xe; its sort is unchecked against measurements", "r²SCAN": -2.02, "RPBE": -2.2, "PBEsol": -1.97}, {"member": "Mo(110), with half a layer of O in threefold hollows (2×1)", "note": "1s of F, bonded to 3 Mo of the surface; counted from free XeF2's F bonded to Xe; its sort is unchecked against measurements", "r²SCAN": -1.88, "RPBE": -2.05, "PBEsol": -1.85}, {"member": "bare W(110)", "note": "1s of F, bonded to 2 W of the surface; counted from free XeF2's F bonded to Xe; its sort is unchecked against measurements", "r²SCAN": -2.04, "RPBE": -2.21, "PBEsol": -2.05}, {"member": "bare TiN(100)", "note": "1s of F, bonded to Ti of the surface; counted from free XeF2's F bonded to Xe; its sort is unchecked against measurements", "r²SCAN": -4.62, "RPBE": -4.73, "PBEsol": -4.61}, {"member": "TiN(111), with a full layer of O in the places of the next N, and H on one O in three", "note": "1s of F, bonded to Ti of the surface; counted from free XeF2's F bonded to Xe; its sort is unchecked against measurements", "r²SCAN": -3.11, "RPBE": -3.28, "PBEsol": -3.2}, {"member": "Si(100)-(2×1), with one H on each dimer atom", "note": "1s of F, bonded to Si of the surface; counted from free XeF2's F bonded to Xe; its sort is unchecked against measurements", "r²SCAN": -1.08, "HSE06": -1.06, "PBEsol": -1.26}, {"member": "β-Si₃N₄(0001) with 6.0 NH₂ and 6.0 NH per nm²", "note": "1s of F, bonded to Si of the surface; counted from free XeF2's F bonded to Xe; its sort is unchecked against measurements", "r²SCAN": -1.67, "HSE06": -1.64, "PBEsol": -1.84}, {"member": "hydroxylated monoclinic HfO₂(-111), with 2.3 terminal OH and 2.3 bridging OH per nm²", "note": "1s of F, bonded to Hf of the surface; the mean of 1 at -2.65 and 1 at -1.62 in r²SCAN; counted from free XeF2's F bonded to Xe; its sort is unchecked against measurements", "r²SCAN": -2.13, "HSE06": -2.09, "PBEsol": -2.21}, {"member": "amorphous SiO₂ with 4.1 OH per nm²", "note": "1s of F, bonded to Si of the surface; counted from free XeF2's F bonded to Xe; its sort is unchecked against measurements", "r²SCAN": 1.72, "HSE06": 1.79, "PBEsol": 1.52}, {"member": "α-cristobalite SiO₂(101) with 4.9 single silanols per nm²", "note": "1s of F, bonded to Si of the surface; counted from free XeF2's F bonded to Xe; its sort is unchecked against measurements", "r²SCAN": 1.15, "HSE06": 1.24, "PBEsol": 0.93}, {"member": "amorphous SiO₂ with 4.1 Si–CH₃ per nm²", "note": "1s of F, bonded to Si of the surface; counted from free XeF2's F bonded to Xe; its sort is unchecked against measurements", "r²SCAN": 0.27, "HSE06": 0.31, "PBEsol": 0.08}, {"member": "α-cristobalite SiO₂(101) with 2.4 OSiMe₃ and 2.4 OH per nm²", "note": "1s of F, bonded to Si of the surface; counted from free XeF2's F bonded to Xe; its sort is unchecked against measurements", "r²SCAN": -0.11, "HSE06": -0.06, "PBEsol": -0.3}], "agreement": {"margin": 0.1, "all methods": {"on_each_member's_sign": {"agree": 14, "disagree": 0, "too_close_to_tell": 2}, "on_each_pair's_order": {"agree": 116, "disagree": 0, "too_close_to_tell": 4}}, "PBEsol against r²SCAN": {"on_each_member's_sign": {"agree": 15, "disagree": 0, "too_close_to_tell": 1}, "on_each_pair's_order": {"agree": 116, "disagree": 0, "too_close_to_tell": 4}, "mean_difference": -0.0531, "mean_absolute_difference_as_percent_of_the_mean_size": 5.2, "mean_absolute_difference_in_changes_between_members_as_percent_of_their_mean_size": 7.1}, "RPBE against r²SCAN": {"on_each_member's_sign": {"agree": 9, "disagree": 0}, "on_each_pair's_order": {"agree": 34, "disagree": 0, "too_close_to_tell": 2}, "mean_difference": -0.139, "mean_absolute_difference_as_percent_of_the_mean_size": 4.6, "mean_absolute_difference_in_changes_between_members_as_percent_of_their_mean_size": 5.1}, "HSE06 against r²SCAN": {"on_each_member's_sign": {"agree": 6, "disagree": 0, "too_close_to_tell": 1}, "on_each_pair's_order": {"agree": 21, "disagree": 0}, "mean_difference": 0.0486, "mean_absolute_difference_as_percent_of_the_mean_size": 4.2, "mean_absolute_difference_in_changes_between_members_as_percent_of_their_mean_size": 1.6}}}, {"quantity": "Xe 3d5/2 binding energy from the Fermi level, in eV", "methods_and_checks": ["Plane-wave PAW DFT in VASP 6.6.1, as the difference of total energies with and without a core hole, corrected on a surface for the hole's periodic images. Each functional takes the same structure, which r²SCAN+rVV10 in our DFT code relaxed, mostly from a learned potential's proposal. Each element's binding energies are tied to one measured line, so the functionals' agreement on their size shows little, and it's their changes between members that test them. The runs have a frozen core, and on our test molecules r²SCAN's 2p shifts of Al, Si, P and S were on average 6 to 7% larger than all-electron PySCF's, by up to 0.6 eV, and some metals' were off by as large a share or more. A small shift whose initial- and final-state parts nearly cancel can be off by a larger one. A member with unlike atoms of an element gives the sort that its note names. Unless the quantity names an element, that atom can be of another element from one member to the next, as the one that binds comes first. Outside metals each face has its own zero, its vacuum level, so a change of binding energy between faces includes that of their potentials, and spectra wouldn't show it as it stands. Members can differ in their site and coverage, and their own records have the known errors."], "members": [{"member": "bare Cu(111)", "note": "3d5/2 of Xe (which has no bond to the surface); its sort is unchecked against measurements", "r²SCAN": 670.04, "RPBE": 670.11, "PBEsol": 669.91}, {"member": "bare Co(0001)", "note": "3d5/2 of Xe (which has no bond to the surface); its sort is unchecked against measurements", "r²SCAN": 669.97, "RPBE": 670.09, "PBEsol": 669.9}, {"member": "bare Ru(0001)", "note": "3d5/2 of Xe, bonded to Ru of the surface; its sort is unchecked against measurements", "r²SCAN": 670.13, "RPBE": 670.14, "PBEsol": 669.98}, {"member": "Ru(0001), with a quarter layer of O in hcp hollows (2×2)", "note": "3d5/2 of Xe, bonded to Ru of the surface; its sort is unchecked against measurements", "r²SCAN": 669.95, "RPBE": 670.0, "PBEsol": 669.86}, {"member": "bare Mo(110)", "note": "3d5/2 of Xe, bonded to Mo of the surface; its sort is unchecked against measurements", "r²SCAN": 670.6, "RPBE": 670.6, "PBEsol": 670.43}, {"member": "Mo(110), with half a layer of O in threefold hollows (2×1)", "note": "3d5/2 of Xe (which has no bond to the surface); its sort is unchecked against measurements", "r²SCAN": 669.84, "RPBE": 669.96, "PBEsol": 669.79}, {"member": "bare W(110)", "note": "3d5/2 of Xe, bonded to W of the surface; its sort is unchecked against measurements", "r²SCAN": 670.2, "RPBE": 670.25, "PBEsol": 670.11}, {"member": "bare TiN(100)", "note": "3d5/2 of Xe, bonded to Ti of the surface; its own record has a doubt; its sort is unchecked against measurements. With a hole in every cell the work function is under 2 eV, so the species probably draws too many electrons.", "r²SCAN": 671.41, "RPBE": 671.38, "PBEsol": 671.19}, {"member": "TiN(111), with a full layer of O in the places of the next N, and H on one O in three", "note": "3d5/2 of Xe (which has no bond to the surface); its own record has a doubt; its sort is unchecked against measurements. With a hole in every cell the work function is under 2 eV, so the species probably draws too many electrons.", "r²SCAN": 671.39, "RPBE": 671.49, "PBEsol": 671.32}], "agreement": {"margin": 0.1, "all methods": {"on_each_member's_sign": {"agree": 9, "disagree": 0}, "on_each_pair's_order": {"agree": 28, "disagree": 0, "too_close_to_tell": 8}}, "RPBE against r²SCAN": {"on_each_member's_sign": {"agree": 9, "disagree": 0}, "on_each_pair's_order": {"agree": 28, "disagree": 0, "too_close_to_tell": 8}, "mean_difference": 0.0544, "mean_absolute_difference_as_percent_of_the_mean_size": 0.0, "mean_absolute_difference_in_changes_between_members_as_percent_of_their_mean_size": 9.7}, "PBEsol against r²SCAN": {"on_each_member's_sign": {"agree": 9, "disagree": 0}, "on_each_pair's_order": {"agree": 28, "disagree": 0, "too_close_to_tell": 8}, "mean_difference": -0.116, "mean_absolute_difference_as_percent_of_the_mean_size": 0.0, "mean_absolute_difference_in_changes_between_members_as_percent_of_their_mean_size": 9.8}}}, {"quantity": "shift from free XeF2's Xe bonded to 2 F, in eV", "methods_and_checks": ["Plane-wave PAW DFT in VASP 6.6.1, as the difference of total energies with and without a core hole, corrected on a surface for the hole's periodic images. Each functional takes the same structure, which r²SCAN+rVV10 in our DFT code relaxed, mostly from a learned potential's proposal. Each element's binding energies are tied to one measured line, so the functionals' agreement on their size shows little, and it's their changes between members that test them. The runs have a frozen core, and on our test molecules r²SCAN's 2p shifts of Al, Si, P and S were on average 6 to 7% larger than all-electron PySCF's, by up to 0.6 eV, and some metals' were off by as large a share or more. A small shift whose initial- and final-state parts nearly cancel can be off by a larger one. A member with unlike atoms of an element gives the sort that its note names. Unless the quantity names an element, that atom can be of another element from one member to the next, as the one that binds comes first. Outside metals each face has its own zero, its vacuum level, so a change of binding energy between faces includes that of their potentials, and spectra wouldn't show it as it stands. Members can differ in their site and coverage, and their own records have the known errors."], "members": [{"member": "bare Cu(111)", "note": "3d5/2 of Xe (which has no bond to the surface); counted from free XeF2's Xe bonded to 2 F; its sort is unchecked against measurements", "r²SCAN": -4.73, "RPBE": -4.75, "PBEsol": -4.64}, {"member": "bare Co(0001)", "note": "3d5/2 of Xe (which has no bond to the surface); counted from free XeF2's Xe bonded to 2 F; its sort is unchecked against measurements", "r²SCAN": -4.63, "RPBE": -4.59, "PBEsol": -4.47}, {"member": "bare Ru(0001)", "note": "3d5/2 of Xe, bonded to Ru of the surface; counted from free XeF2's Xe bonded to 2 F; its sort is unchecked against measurements", "r²SCAN": -4.44, "RPBE": -4.46, "PBEsol": -4.32}, {"member": "Ru(0001), with a quarter layer of O in hcp hollows (2×2)", "note": "3d5/2 of Xe, bonded to Ru of the surface; counted from free XeF2's Xe bonded to 2 F; its sort is unchecked against measurements", "r²SCAN": -4.45, "RPBE": -4.45, "PBEsol": -4.32}, {"member": "bare Mo(110)", "note": "3d5/2 of Xe, bonded to Mo of the surface; counted from free XeF2's Xe bonded to 2 F; its sort is unchecked against measurements", "r²SCAN": -4.39, "RPBE": -4.43, "PBEsol": -4.3}, {"member": "Mo(110), with half a layer of O in threefold hollows (2×1)", "note": "3d5/2 of Xe (which has no bond to the surface); counted from free XeF2's Xe bonded to 2 F; its sort is unchecked against measurements", "r²SCAN": -4.68, "RPBE": -4.6, "PBEsol": -4.53}, {"member": "bare W(110)", "note": "3d5/2 of Xe, bonded to W of the surface; counted from free XeF2's Xe bonded to 2 F; its sort is unchecked against measurements", "r²SCAN": -4.51, "RPBE": -4.53, "PBEsol": -4.45}, {"member": "bare TiN(100)", "note": "3d5/2 of Xe, bonded to Ti of the surface; counted from free XeF2's Xe bonded to 2 F; its own record has a doubt; its sort is unchecked against measurements. With a hole in every cell the work function is under 2 eV, so the species probably draws too many electrons.", "r²SCAN": -5.5, "RPBE": -5.46, "PBEsol": -5.38}, {"member": "TiN(111), with a full layer of O in the places of the next N, and H on one O in three", "note": "3d5/2 of Xe (which has no bond to the surface); counted from free XeF2's Xe bonded to 2 F; its own record has a doubt; its sort is unchecked against measurements. With a hole in every cell the work function is under 2 eV, so the species probably draws too many electrons.", "r²SCAN": -4.75, "RPBE": -4.63, "PBEsol": -4.61}, {"member": "Si(100)-(2×1), with one H on each dimer atom", "note": "3d5/2 of Xe (which has no bond to the surface); counted from free XeF2's Xe bonded to 2 F; its sort is unchecked against measurements", "r²SCAN": -4.47, "HSE06": -4.7, "PBEsol": -4.37}, {"member": "β-Si₃N₄(0001) with 6.0 NH₂ and 6.0 NH per nm²", "note": "3d5/2 of Xe (which has no bond to the surface); counted from free XeF2's Xe bonded to 2 F; its sort is unchecked against measurements", "r²SCAN": -5.33, "HSE06": -5.59, "PBEsol": -5.2}, {"member": "hydroxylated monoclinic HfO₂(-111), with 2.3 terminal OH and 2.3 bridging OH per nm²", "note": "3d5/2 of Xe, bonded to Hf of the surface; counted from free XeF2's Xe bonded to 2 F; its sort is unchecked against measurements", "r²SCAN": -3.93, "HSE06": -4.17, "PBEsol": -3.86}, {"member": "amorphous SiO₂ with 4.1 OH per nm²", "note": "3d5/2 of Xe in FXe, bonded to F, and to O of the surface; counted from free XeF2's Xe bonded to 2 F; its own record has a doubt; its sort is unchecked against measurements. Its energy was slow to settle, probably as electrons drifted into a level that the hole pulls down, so every functional's value may include some or all of that transfer. Its values, but for PBEsol's, are from a second start, which stops sooner, with less transfer of electrons, and where a transfer is real the first may be the better.", "r²SCAN": -1.36, "HSE06": -1.32, "PBEsol": -1.42}, {"member": "α-cristobalite SiO₂(101) with 4.9 single silanols per nm²", "note": "3d5/2 of Xe in FXe, bonded to F, and to O of the surface; counted from free XeF2's Xe bonded to 2 F; its own record has a doubt; its sort is unchecked against measurements. Its energy was slow to settle, probably as electrons drifted into a level that the hole pulls down, so every functional's value may include some or all of that transfer.", "r²SCAN": -1.52, "HSE06": -1.52, "PBEsol": -1.51}, {"member": "amorphous SiO₂ with 4.1 Si–CH₃ per nm²", "note": "3d5/2 of Xe (which has no bond to the surface); counted from free XeF2's Xe bonded to 2 F; its sort is unchecked against measurements", "r²SCAN": -4.45, "HSE06": -4.7, "PBEsol": -4.39}, {"member": "α-cristobalite SiO₂(101) with 2.4 OSiMe₃ and 2.4 OH per nm²", "note": "3d5/2 of Xe (which has no bond to the surface); counted from free XeF2's Xe bonded to 2 F; its sort is unchecked against measurements", "r²SCAN": -4.41, "HSE06": -4.65, "PBEsol": -4.33}], "agreement": {"margin": 0.1, "all methods": {"on_each_member's_sign": {"agree": 16, "disagree": 0}, "on_each_pair's_order": {"agree": 87, "disagree": 0, "too_close_to_tell": 33}}, "PBEsol against r²SCAN": {"on_each_member's_sign": {"agree": 16, "disagree": 0}, "on_each_pair's_order": {"agree": 90, "disagree": 0, "too_close_to_tell": 30}, "mean_difference": 0.0906, "mean_absolute_difference_as_percent_of_the_mean_size": 2.3, "mean_absolute_difference_in_changes_between_members_as_percent_of_their_mean_size": 5.8}, "RPBE against r²SCAN": {"on_each_member's_sign": {"agree": 9, "disagree": 0}, "on_each_pair's_order": {"agree": 21, "disagree": 0, "too_close_to_tell": 15}, "mean_difference": 0.02, "mean_absolute_difference_as_percent_of_the_mean_size": 0.9, "mean_absolute_difference_in_changes_between_members_as_percent_of_their_mean_size": 18.4}, "HSE06 against r²SCAN": {"on_each_member's_sign": {"agree": 7, "disagree": 0}, "on_each_pair's_order": {"agree": 18, "disagree": 0, "too_close_to_tell": 3}, "mean_difference": -0.169, "mean_absolute_difference_as_percent_of_the_mean_size": 4.9, "mean_absolute_difference_in_changes_between_members_as_percent_of_their_mean_size": 7.7}}}, {"quantity": "shift from the substrate's own line, of a surface atom that the species has changed, in eV", "methods_and_checks": ["Plane-wave PAW DFT in VASP 6.6.1, as the difference of total energies with and without a core hole, corrected on a surface for the hole's periodic images. Each functional takes the same structure, which r²SCAN+rVV10 in our DFT code relaxed, mostly from a learned potential's proposal. Each element's binding energies are tied to one measured line, so the functionals' agreement on their size shows little, and it's their changes between members that test them. The runs have a frozen core, and on our test molecules r²SCAN's 2p shifts of Al, Si, P and S were on average 6 to 7% larger than all-electron PySCF's, by up to 0.6 eV, and some metals' were off by as large a share or more. A small shift whose initial- and final-state parts nearly cancel can be off by a larger one. A member with unlike atoms of an element gives the sort that its note names. Unless the quantity names an element, that atom can be of another element from one member to the next, as the one that binds comes first. Outside metals each face has its own zero, its vacuum level, so a change of binding energy between faces includes that of their potentials, and spectra wouldn't show it as it stands. Members can differ in their site and coverage, and their own records have the known errors."], "members": [{"member": "bare Cu(111)", "note": "2p3/2 of surface Cu bonded to 9 Cu, and to F of the species; its sort is unchecked against measurements", "r²SCAN": -0.43, "RPBE": -0.44, "PBEsol": -0.44}, {"member": "bare Co(0001)", "note": "2p3/2 of surface Co bonded to 9 Co, and to F of the species; its own record has a doubt; its sort is unchecked against measurements", "r²SCAN": -0.11, "RPBE": -0.19, "PBEsol": -0.2}, {"member": "bare Ru(0001)", "note": "3d5/2 of surface Ru bonded to 9 Ru, and to F of the species; its sort is unchecked against measurements", "r²SCAN": -0.29, "RPBE": -0.29, "PBEsol": -0.26}, {"member": "Ru(0001), with a quarter layer of O in hcp hollows (2×2)", "note": "3d5/2 of surface Ru bonded to 9 Ru, and to F of the species; its sort is unchecked against measurements", "r²SCAN": 0.05, "RPBE": 0.06, "PBEsol": 0.09}, {"member": "bare Mo(110)", "note": "3d5/2 of surface Mo bonded to 10 Mo, and to F of the species; its sort is unchecked against measurements", "r²SCAN": -0.1, "RPBE": -0.12, "PBEsol": -0.11}, {"member": "Mo(110), with half a layer of O in threefold hollows (2×1)", "note": "3d5/2 of surface Mo bonded to O and 10 Mo, and to F of the species; its sort is unchecked against measurements", "r²SCAN": 0.22, "RPBE": 0.17, "PBEsol": 0.18}, {"member": "bare W(110)", "note": "4f7/2 of surface W bonded to 10 W, and to F of the species; its sort is unchecked against measurements", "r²SCAN": 0.01, "RPBE": 0.01, "PBEsol": 0.02}, {"member": "bare TiN(100)", "note": "2p3/2 of surface Ti bonded to 5 N, and to F of the species; its sort is unchecked against measurements", "r²SCAN": 0.92, "RPBE": 0.82, "PBEsol": 0.8}, {"member": "TiN(111), with a full layer of O in the places of the next N, and H on one O in three", "note": "2p3/2 of surface Ti bonded to 3 O, and to 2 F of the species; its sort is unchecked against measurements", "r²SCAN": 1.76, "RPBE": 1.6, "PBEsol": 1.56}, {"member": "Si(100)-(2×1), with one H on each dimer atom", "note": "2p3/2 of surface Si bonded to H and 2 Si, and to F of the species; its sort is unchecked against measurements", "r²SCAN": 1.38, "HSE06": 1.36, "PBEsol": 1.2}, {"member": "β-Si₃N₄(0001) with 6.0 NH₂ and 6.0 NH per nm²", "note": "2p3/2 of surface Si bonded to 3 N, and to F of the species; its sort is unchecked against measurements", "r²SCAN": 0.91, "HSE06": 0.95, "PBEsol": 0.84}, {"member": "hydroxylated monoclinic HfO₂(-111), with 2.3 terminal OH and 2.3 bridging OH per nm²", "note": "4f7/2 of surface Hf bonded to 6 O, and to F of the species; its sort is unchecked against measurements", "r²SCAN": 0.03, "HSE06": 0.03, "PBEsol": 0.03}, {"member": "amorphous SiO₂ with 4.1 OH per nm²", "note": "2p3/2 of surface Si bonded to 3 O, and to F of the species; its sort is unchecked against measurements", "r²SCAN": 0.61, "HSE06": 0.63, "PBEsol": 0.61}, {"member": "α-cristobalite SiO₂(101) with 4.9 single silanols per nm²", "note": "2p3/2 of surface Si bonded to 3 O, and to F of the species; its sort is unchecked against measurements", "r²SCAN": 0.45, "HSE06": 0.46, "PBEsol": 0.42}, {"member": "amorphous SiO₂ with 4.1 Si–CH₃ per nm²", "note": "2p3/2 of surface Si bonded to 2 O and C, and to F of the species; its sort is unchecked against measurements", "r²SCAN": -0.27, "HSE06": -0.25, "PBEsol": -0.21}, {"member": "α-cristobalite SiO₂(101) with 2.4 OSiMe₃ and 2.4 OH per nm²", "note": "2p3/2 of surface Si bonded to O and 2 C, and to F of the species; its sort is unchecked against measurements", "r²SCAN": -0.94, "HSE06": -0.92, "PBEsol": -0.82}], "agreement": {"margin": 0.1, "all methods": {"on_each_member's_sign": {"agree": 12, "disagree": 0, "too_close_to_tell": 4}, "on_each_pair's_order": {"agree": 110, "disagree": 0, "too_close_to_tell": 10}}, "PBEsol against r²SCAN": {"on_each_member's_sign": {"agree": 12, "disagree": 0, "too_close_to_tell": 4}, "on_each_pair's_order": {"agree": 110, "disagree": 0, "too_close_to_tell": 10}, "mean_difference": -0.0306, "mean_absolute_difference_as_percent_of_the_mean_size": 11.9, "mean_absolute_difference_in_changes_between_members_as_percent_of_their_mean_size": 12.0}, "RPBE against r²SCAN": {"on_each_member's_sign": {"agree": 6, "disagree": 0, "too_close_to_tell": 3}, "on_each_pair's_order": {"agree": 33, "disagree": 0, "too_close_to_tell": 3}, "mean_difference": -0.0456, "mean_absolute_difference_as_percent_of_the_mean_size": 11.1, "mean_absolute_difference_in_changes_between_members_as_percent_of_their_mean_size": 8.9}, "HSE06 against r²SCAN": {"on_each_member's_sign": {"agree": 6, "disagree": 0, "too_close_to_tell": 1}, "on_each_pair's_order": {"agree": 21, "disagree": 0}, "mean_difference": 0.0129, "mean_absolute_difference_as_percent_of_the_mean_size": 2.8, "mean_absolute_difference_in_changes_between_members_as_percent_of_their_mean_size": 2.3}}}, {"quantity": "F 1s binding energy from the clean face's vacuum level, in eV", "methods_and_checks": ["Plane-wave PAW DFT in VASP 6.6.1, as the difference of total energies with and without a core hole, corrected on a surface for the hole's periodic images. Each functional takes the same structure, which r²SCAN+rVV10 in our DFT code relaxed, mostly from a learned potential's proposal. Each element's binding energies are tied to one measured line, so the functionals' agreement on their size shows little, and it's their changes between members that test them. The runs have a frozen core, and on our test molecules r²SCAN's 2p shifts of Al, Si, P and S were on average 6 to 7% larger than all-electron PySCF's, by up to 0.6 eV, and some metals' were off by as large a share or more. A small shift whose initial- and final-state parts nearly cancel can be off by a larger one. A member with unlike atoms of an element gives the sort that its note names. Unless the quantity names an element, that atom can be of another element from one member to the next, as the one that binds comes first. Outside metals each face has its own zero, its vacuum level, so a change of binding energy between faces includes that of their potentials, and spectra wouldn't show it as it stands. Members can differ in their site and coverage, and their own records have the known errors."], "members": [{"member": "Si(100)-(2×1), with one H on each dimer atom", "note": "1s of F, bonded to Si of the surface; its sort is unchecked against measurements", "r²SCAN": 690.27, "HSE06": 690.16, "PBEsol": 690.2}, {"member": "β-Si₃N₄(0001) with 6.0 NH₂ and 6.0 NH per nm²", "note": "1s of F, bonded to Si of the surface; its sort is unchecked against measurements", "r²SCAN": 689.67, "HSE06": 689.58, "PBEsol": 689.63}, {"member": "hydroxylated monoclinic HfO₂(-111), with 2.3 terminal OH and 2.3 bridging OH per nm²", "note": "1s of F, bonded to Hf of the surface; the mean of 1 at 688.70 and 1 at 689.72 in r²SCAN; its sort is unchecked against measurements", "r²SCAN": 689.21, "HSE06": 689.13, "PBEsol": 689.26}, {"member": "amorphous SiO₂ with 4.1 OH per nm²", "note": "1s of F, bonded to Si of the surface; its sort is unchecked against measurements", "r²SCAN": 693.06, "HSE06": 693.01, "PBEsol": 692.98}, {"member": "α-cristobalite SiO₂(101) with 4.9 single silanols per nm²", "note": "1s of F, bonded to Si of the surface; its sort is unchecked against measurements", "r²SCAN": 692.5, "HSE06": 692.46, "PBEsol": 692.39}, {"member": "amorphous SiO₂ with 4.1 Si–CH₃ per nm²", "note": "1s of F, bonded to Si of the surface; its sort is unchecked against measurements", "r²SCAN": 691.61, "HSE06": 691.53, "PBEsol": 691.54}, {"member": "α-cristobalite SiO₂(101) with 2.4 OSiMe₃ and 2.4 OH per nm²", "note": "1s of F, bonded to Si of the surface; its sort is unchecked against measurements", "r²SCAN": 691.24, "HSE06": 691.16, "PBEsol": 691.16}], "agreement": {"margin": 0.1, "all methods": {"on_each_member's_sign": {"agree": 7, "disagree": 0}, "on_each_pair's_order": {"agree": 21, "disagree": 0}}, "HSE06 against r²SCAN": {"on_each_member's_sign": {"agree": 7, "disagree": 0}, "on_each_pair's_order": {"agree": 21, "disagree": 0}, "mean_difference": -0.0757, "mean_absolute_difference_as_percent_of_the_mean_size": 0.0, "mean_absolute_difference_in_changes_between_members_as_percent_of_their_mean_size": 1.6}, "PBEsol against r²SCAN": {"on_each_member's_sign": {"agree": 7, "disagree": 0}, "on_each_pair's_order": {"agree": 21, "disagree": 0}, "mean_difference": -0.0571, "mean_absolute_difference_as_percent_of_the_mean_size": 0.0, "mean_absolute_difference_in_changes_between_members_as_percent_of_their_mean_size": 3.1}}}, {"quantity": "Xe 3d5/2 binding energy from the clean face's vacuum level, in eV", "methods_and_checks": ["Plane-wave PAW DFT in VASP 6.6.1, as the difference of total energies with and without a core hole, corrected on a surface for the hole's periodic images. Each functional takes the same structure, which r²SCAN+rVV10 in our DFT code relaxed, mostly from a learned potential's proposal. Each element's binding energies are tied to one measured line, so the functionals' agreement on their size shows little, and it's their changes between members that test them. The runs have a frozen core, and on our test molecules r²SCAN's 2p shifts of Al, Si, P and S were on average 6 to 7% larger than all-electron PySCF's, by up to 0.6 eV, and some metals' were off by as large a share or more. A small shift whose initial- and final-state parts nearly cancel can be off by a larger one. A member with unlike atoms of an element gives the sort that its note names. Unless the quantity names an element, that atom can be of another element from one member to the next, as the one that binds comes first. Outside metals each face has its own zero, its vacuum level, so a change of binding energy between faces includes that of their potentials, and spectra wouldn't show it as it stands. Members can differ in their site and coverage, and their own records have the known errors."], "members": [{"member": "Si(100)-(2×1), with one H on each dimer atom", "note": "3d5/2 of Xe (which has no bond to the surface); its sort is unchecked against measurements", "r²SCAN": 675.15, "HSE06": 675.13, "PBEsol": 675.11}, {"member": "β-Si₃N₄(0001) with 6.0 NH₂ and 6.0 NH per nm²", "note": "3d5/2 of Xe (which has no bond to the surface); its sort is unchecked against measurements", "r²SCAN": 674.28, "HSE06": 674.24, "PBEsol": 674.28}, {"member": "hydroxylated monoclinic HfO₂(-111), with 2.3 terminal OH and 2.3 bridging OH per nm²", "note": "3d5/2 of Xe, bonded to Hf of the surface; its sort is unchecked against measurements", "r²SCAN": 675.69, "HSE06": 675.66, "PBEsol": 675.62}, {"member": "amorphous SiO₂ with 4.1 OH per nm²", "note": "3d5/2 of Xe in FXe, bonded to F, and to O of the surface; its own record has a doubt; its sort is unchecked against measurements. Its energy was slow to settle, probably as electrons drifted into a level that the hole pulls down, so every functional's value may include some or all of that transfer. Its values, but for PBEsol's, are from a second start, which stops sooner, with less transfer of electrons, and where a transfer is real the first may be the better.", "r²SCAN": 678.25, "HSE06": 678.51, "PBEsol": 678.06}, {"member": "α-cristobalite SiO₂(101) with 4.9 single silanols per nm²", "note": "3d5/2 of Xe in FXe, bonded to F, and to O of the surface; its own record has a doubt; its sort is unchecked against measurements. Its energy was slow to settle, probably as electrons drifted into a level that the hole pulls down, so every functional's value may include some or all of that transfer.", "r²SCAN": 678.09, "HSE06": 678.31, "PBEsol": 677.96}, {"member": "amorphous SiO₂ with 4.1 Si–CH₃ per nm²", "note": "3d5/2 of Xe (which has no bond to the surface); its sort is unchecked against measurements", "r²SCAN": 675.17, "HSE06": 675.13, "PBEsol": 675.09}, {"member": "α-cristobalite SiO₂(101) with 2.4 OSiMe₃ and 2.4 OH per nm²", "note": "3d5/2 of Xe (which has no bond to the surface); its sort is unchecked against measurements", "r²SCAN": 675.2, "HSE06": 675.18, "PBEsol": 675.14}], "agreement": {"margin": 0.1, "all methods": {"on_each_member's_sign": {"agree": 7, "disagree": 0}, "on_each_pair's_order": {"agree": 17, "disagree": 0, "too_close_to_tell": 4}}, "HSE06 against r²SCAN": {"on_each_member's_sign": {"agree": 7, "disagree": 0}, "on_each_pair's_order": {"agree": 18, "disagree": 0, "too_close_to_tell": 3}, "mean_difference": 0.0471, "mean_absolute_difference_as_percent_of_the_mean_size": 0.0, "mean_absolute_difference_in_changes_between_members_as_percent_of_their_mean_size": 7.8}, "PBEsol against r²SCAN": {"on_each_member's_sign": {"agree": 7, "disagree": 0}, "on_each_pair's_order": {"agree": 17, "disagree": 0, "too_close_to_tell": 4}, "mean_difference": -0.0814, "mean_absolute_difference_as_percent_of_the_mean_size": 0.0, "mean_absolute_difference_in_changes_between_members_as_percent_of_their_mean_size": 4.2}}}]}